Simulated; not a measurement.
{"formula": "Na2(NH3)3BC3N3", "space_group": "Cmc2_1", "property": "effective masses", "method": {"name": "r²SCAN+rVV10 without spin–orbit coupling or phonons, as the bare bands' conductivity masses, averaged over each edge's carriers at 300 K", "program": "The DFT code and BoltzTraP2 26.3.1", "known_error": "We have no test on bands as narrow as its holes', whose masses depend strongly on the functional, and whose real carriers often hop as small polarons, while in our tests the electrons' masses of 12 semiconductors were 8% off HSE06's."}, "notes": ["A carrier's mass is the harmonic mean over directions.", "The distance to the next band is the least at one k-point, among the states within 0.1 eV of the edge.", "A density-of-states mass gives the effective density of states at 300 K, and can lie under the conductivity mass where a band isn't parabolic.", "The remaining notes are on the crystal's structure and ground state.", "The gap in r²SCAN+rVV10 is typically 20 to 30% too narrow, by our tests."], "values": {"electron_mass_mₑ": 2.5, "electron_masses_by_direction_mₑ": {"along a": 1.3, "along c": 4.6, "along b": 4.8}, "electron_density_of_states_mass_mₑ": 2.2, "effective_density_of_conduction_states_at_300_K_per_cm3": 8e+19, "conduction_bottom_at": "Γ", "distance_to_the_next_conduction_band_eV": 0.0, "hole_mass_mₑ": 3.2, "hole_masses_by_direction_mₑ": {"along c": 1.5, "along a": 4.8, "along b": 20}, "hole_density_of_states_mass_mₑ": 4.3, "effective_density_of_valence_states_at_300_K_per_cm3": 2.2e+20, "valence_top_at": "Γ", "distance_to_the_next_valence_band_eV": 0.13}, "structure": {"cell": {"a": 7.863, "b": 10.366, "c": 11.376}, "sites": [["Na", "4a", 0, 0.0269, 0], ["Na", "4a", 0, 0.141, 0.2399], ["B", "4a", 0, 0.2832, 0.8386], ["C", "4a", 0, 0.1703, 0.756], ["C", "8b", 0.1623, 0.3484, 0.8742], ["N", "4a", 0, 0.085, 0.6882], ["N", "4a", 0, 0.373, 0.2126], ["N", "8b", 0.2127, 0.0979, 0.4028], ["N", "8b", 0.2577, 0.1444, 0.0835], ["H", "4a", 0, 0.3773, 0.1233], ["H", "8b", 0.1036, 0.4233, 0.2402], ["H", "8b", 0.163, 0.3612, 0.6543], ["H", "8b", 0.1942, 0.4195, 0.5242], ["H", "8b", 0.2193, 0.267, 0.5482]], "relaxed_in": "r²SCAN+rVV10", "starting_structure": "a calculated one from the Materials Cloud three-dimensional crystals database, as copied in the data set Massive Atomic Diversity"}, "ground_state": {"method": "r²SCAN+rVV10", "program": "dft", "energy_above_hull_meV_per_atom": 179, "magnetic_order": "none"}, "run_times": {"this_property": ["r²SCAN+rVV10 single point with band energies, 6 runs (42 atoms, 18 k-points): from 9 s (bands at 10 k-points) to 60 s (bands at 320 k-points) on 16 vCPUs (AMD EPYC), summing to 3.9 min.", "r²SCAN+rVV10 single point with band energies (42 atoms, 18 k-points, bands at 1 k-point): 20 s on 4 vCPUs (AMD EPYC).", "BoltzTraP2, band interpolation and Boltzmann transport (42 atoms, 6 bands, 458 irreducible k-points): 13 s on 4 vCPUs (AMD EPYC).", "Together these used 65 vCPU-minutes."]}}